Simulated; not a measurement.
{"formula": "BaSr3F8", "space_group": "Pm-3m", "property": "large polarons", "method": {"name": "r²SCAN, by Fröhlich's model and Feynman's solution of it, from the band masses, the Born charges and the vibrations at Γ", "program": "dft", "known_error": "In our tests on six simple semiconductors and halides, the electrons' coupling lay within 20% of the value that follows from measurements in five (listed by Devreese, arXiv:cond-mat/0004497) and was half of it in CuCl (whose measured phonon we took from memory), and holes, edges of d or f bands and compounds of Pb, Bi or Po weren't tested."}, "notes": ["Masses are in electron masses, at the polar phonons' energy from each band edge, and α is the Fröhlich coupling. The model leaves out short-range forces, which can trap a carrier whatever its α.", "The remaining notes are on the crystal's structure and ground state.", "The gap of a halide in r²SCAN is typically 25 to 35% too narrow, by our tests."], "structure": {"cell": {"a": 5.894}, "sites": [["Ba", "1a", 0, 0, 0], ["Sr", "3c", 0, 0.5, 0.5], ["F", "8g", 0.2574, 0.2574, 0.2574]], "relaxed_in": "r²SCAN", "starting_structure": "a calculated one from the Alexandria database"}, "values": {"electron_frohlich_coupling": 3.96, "electron_polaron_binding_meV": 194, "electron_polaron_mass_m_e": 1.4, "hole_frohlich_coupling": 9.28, "hole_polaron_binding_meV": null, "hole_polaron_mass_m_e": null, "mean_longitudinal_polar_phonon_meV": 46}, "ground_state": {"method": "r²SCAN", "program": "dft", "energy_above_hull_meV_per_atom": 14, "magnetic_order": "none"}, "notes_on_the_results": {"notes": ["ε∞ is 2.19 and ε₀ is 7.03, and 1/ε∞ − 1/ε₀, as a mean over directions, is 0.313. The longitudinal polar modes that screen most lie at about 46 meV.", "Electrons, at Γ: the conductivity mass is 0.54, and α uses ⟨√m⟩² = 0.54. Summed over the polar modes, α is 3.96, and with a mean phonon of 46 meV the length √(ħ/2mω) is 12.3 Å. The polaron is bound by 194 meV, and its mass is 1.4.", "Holes, at M: the conductivity mass is 2.9, and α uses ⟨√m⟩² = 3.0. Summed over the polar modes, α is 9.28, and with a mean phonon of 46 meV the length √(ħ/2mω) is 5.3 Å. The polaron is bound by 556 meV, and its mass is 260. The polaron's binding and mass count as no value, since so strongly coupled a carrier may well trap itself and hop, which a large polaron's model doesn't describe."]}, "run_times": {"this_property": ["r²SCAN DFPT Γ-point phonons, permittivity and Born charges with their ground state (12 atoms, 54 k-points, further k-points of its own for the field's response): 15 s on 16 vCPUs (AMD EPYC).", "r²SCAN single point with band energies, 2 runs (12 atoms, 54 k-points, bands at 49 k-points): 15 to 20 s each on 4 vCPUs.", "Together these used 6.3 vCPU-minutes."]}}